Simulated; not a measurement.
{"formula": "YRh5Sn2", "space_group": "Immm", "property": "magnetic moments under pressure", "method": {"name": "r²SCAN, from cells of slightly less and more volume with the shape and atoms relaxed, at 0 K", "program": "dft", "known_error": "In our tests of r²SCAN on three strongly magnetic metals, the net moment's fall with pressure was within 12% of the measured one in two of them, but three times too small in YFe₂, and in 29 crystals whose d ln m/d ln V was 1 or more, another meta-GGA found no magnetic order in half, and typically differed by a factor of two in the rest."}, "notes": ["The values leave out spin–orbit coupling.", "The remaining notes are on the crystal's structure and ground state.", "The magnetic orders were compared without spin–orbit coupling, which is strong on Rh, and can change which is lowest."], "caution": "Some of these results are doubtful; see the notes after them.", "structure": {"cell": {"a": 4.077, "b": 5.942, "c": 11.958}, "sites": [["Y", "2a", 0, 0, 0], ["Rh", "2d", 0.5, 0, 0.5], ["Rh", "8l", 0, 0.2271, 0.3845], ["Sn", "4j", 0.5, 0, 0.2822]], "relaxed_in": "r²SCAN", "starting_structure": "a guess, made by putting other elements into a known structure and scaling its cell"}, "values": {"log_moment_slope_with_log_volume": null, "hydrostatic_bulk_modulus_GPa": 146}, "ground_state": {"method": "r²SCAN", "program": "dft", "energy_above_hull_meV_per_atom": 136, "magnetic_order": "ferromagnetic", "kind_of_order_is_decided_in_this_method": false}, "notes_on_the_results": {"notes": ["With 2% less and more volume (steps of 0.02 in ln V), and the shape and atoms relaxed, in the same magnetic order, the pressure changes by +3.04 and −2.79 GPa, which is a bulk modulus of 146 GPa. Each 1% of volume changes a by 0.47%, b by 0.44% and c by 0.09%.", "The integral of the spin density's size, which is 0.13 μB per atom, changes by −13.04% when squeezed and by +7.59% when stretched. Those make no single slope, as where the spin state changes. The squeezed side alone gives a d ln m/d ln V of 6.52 and the stretched side 3.79, and neither counts as a result.", "In this method a strain lowers the structure's energy, so it is mechanically unstable, and these results are for it with its symmetry kept.", "The remaining notes are on the crystal's structure and ground state.", "The crystal's relaxation moved far from the starting structure.", "The magnetic order is undecided, since the lowest states are too close to rank with confidence. DFT often gives a metal weak moments that the real one lacks, so this one's may not be real."]}, "run_times": {"this_property": ["r²SCAN relaxation in a fixed cell, 8 runs (8 atoms, 648 k-points, spin-polarised): from 9 s (1 step) to 70 s (2 steps) on 16 vCPUs, summing to 5.2 min."]}}